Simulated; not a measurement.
{"material": "amorphous Si₂N₂O", "defect": "Sn in place of Si", "method": "These results are calculated by density functional theory, in the hybrid HSE06 unless a key names another functional. The film is modelled by 6 periodic cells, with no surface, which were chosen from 32 for a low energy, a wide gap and few dangling bonds. First the learned potential PET-MAD-S 1.6 quenched 1 from the melt at about 60 K/ps, with springs to keep hot anions from pairing; learned NEP potentials quenched 5 from the melt at about 4 K/ps and a chosen density, with springs against gas molecules, and the learned PET-MAD-S 1.6 annealed those. r²SCAN then aged each by keeping whichever of over 100 local disturbances lowered it, and r²SCAN+rVV10 relaxed it to zero stress. Plain r²SCAN then relaxed its atoms once more. Each site is a random Si atom of a cell. The film only relaxes about the defect, and isn't melted or annealed with it, so an impurity that was there during growth may be bonded otherwise. Our plane-wave PAW DFT code relaxed each charge at fixed volume and spin, first in r²SCAN (500 eV) from distorted starts and from the neighbouring charges' structures, and then in HSE06 (450 eV) from the best of those, at the k-point (¼, ¼, ¼), with Γ too for the band edges. Spin–orbit coupling and zero-point motion are left out. Charged cells have Kumagai and Oba's correction, and vertical levels that of Gake et al., both in our own code, with the film's dielectric constants from perturbation theory in r²SCAN, at Γ in one to three of its cells.", "known_error": "In our tests, mostly on vacancies, H and main-group guests in oxides and nitrides, a site's thermodynamic level in HSE06 moved by 0.05 eV in VASP at the same structures (root mean square), by 0.2 in a cell four times as large, and by 0.2 with 60% more starts, which moved a mean of six sites by 0.1. Most hardly moved, and a few by 1 eV or more. Those starts moved HSE06's vertical levels by 0.4 eV, and formation energies in both HSE06 and r²SCAN by 0.2, apart from two sites in Si₃N₄. Where we compared them, HSE06's gaps of such cells lay from about 1.5 eV under measured ones (SiO₂ and AlN) to about 1 over (Nb₂O₅), so whether a level near an edge is in a real film's gap isn't settled.", "check_against_measurements": "We found no measured level of an identified defect in an amorphous nitride. In HSE06, eleven vertical levels in amorphous oxides were 0.9 eV from measured absorption, photoemission and detrapping energies (root mean square), which misses our bar of 0.6, though an absorption also has the attraction that these leave out. The error in a change was 1.2 eV, against 2.1 for predicting none. HSE06's thermodynamic levels in two silicate glasses failed against redox potentials in melts: under 80% of pairs were in order, and changes were worse than predicting none. A melt compensates each charge and these cells don't, and the errors follow the defect's charge, by about 1 eV for each unit.", "definitions": "A level is the Fermi level at which two relaxed charges are equal in energy, whatever barrier lies between them. A vertical level keeps the atoms of its first charge, and has no attraction between electron and hole. Each method's edges are its own highest filled and lowest empty levels of the same cell with nothing added. They can be tail states, and they and the film's own traps can lie on the miscoordinated atoms that a fast quench leaves. U is the level at which a charge gains an electron less that at which it loses one. It is given only at sites where every carrier is on or beside the defect, and the spin on the Sn changes in both steps with no bond between anions made or broken, so its mean needn't be the difference of the mean levels. A carrier counts as spread if under about half of it lies in a sphere of 15 atoms' volume. So small a cell can't hold a shallow, hydrogen-like state. A state with no unpaired electron is spin-restricted. Each method has its own state of each charge, which is the lowest that it found, except that one with a spread carrier has to be 0.7 eV lower to count, and one with a carrier trapped elsewhere 0.5 eV. Charges that weren't tried can be lower, as the film itself can trap further carriers. A bond is any contact within 0.45 Å of the covalent radii's sum that no third atom bridges at over 80°. Formation energies have the Fermi level at the method's own valence edge, and exchange atoms with grey Sn and Si. They leave out what the glass itself gained, where undoing the defect shows a gain. If the Sn held all the change, its formal valence would be the charge plus 4.", "charges_tried": ["+1", "0", "−1", "−2"], "sites": 6, "levels": [{"charges": "+1/0", "above_valence_edge_in_hse06_ev": {"mean": 0.43, "standard_deviation": 0.3, "sites": 6}, "below_conduction_edge_in_hse06_ev": {"mean": 4.25, "standard_deviation": 0.47, "sites": 6}, "above_valence_edge_by_site_in_hse06_ev": [0.25, 0.24, 0.41, 0.32, 0.34, 1.03], "above_valence_edge_where_all_carriers_are_on_or_beside_the_defect_in_hse06_ev": {"mean": 0.34, "sites": 1}, "above_valence_edge_in_r2scan_ev": {"mean": -0.09, "standard_deviation": 0.25, "sites": 6}, "notes_on_hse06": ["At 5 of the 6 sites a carrier lies mainly on the film's atoms beyond the defect's first neighbours at charge +1, in a trap that the film has anyway or that the defect made.", "At 1 of the 6 sites the spin changes on the atoms beside the Sn, and hardly on the Sn itself."]}, {"charges": "0/−1", "above_valence_edge_in_hse06_ev": {"mean": 3.3, "standard_deviation": 0.35, "sites": 6}, "below_conduction_edge_in_hse06_ev": {"mean": 1.38, "standard_deviation": 0.43, "sites": 6}, "above_valence_edge_by_site_in_hse06_ev": [3.49, 3.39, 3.39, 3.58, 2.62, 3.36], "above_valence_edge_in_r2scan_ev": {"mean": 2.53, "standard_deviation": 0.3, "sites": 6}}, {"charges": "−1/−2", "above_valence_edge_in_hse06_ev": {"mean": 3.04, "standard_deviation": 0.47, "sites": 6}, "below_conduction_edge_in_hse06_ev": {"mean": 1.65, "standard_deviation": 0.45, "sites": 6}, "above_valence_edge_by_site_in_hse06_ev": [3.3, 2.78, 2.64, 3.11, 2.59, 3.82], "above_valence_edge_where_all_carriers_are_on_or_beside_the_defect_in_hse06_ev": {"mean": 3.12, "standard_deviation": 0.48, "sites": 5}, "above_valence_edge_in_r2scan_ev": {"mean": 2.39, "standard_deviation": 0.52, "sites": 6}, "notes_on_hse06": ["At 1 of the 6 sites a carrier lies mainly on the film's atoms beyond the defect's first neighbours at charge −2, in a trap that the film has anyway or that the defect made."]}, {"charges": "0/−2", "above_valence_edge_in_hse06_ev": {"mean": 3.17, "standard_deviation": 0.35, "sites": 6}, "below_conduction_edge_in_hse06_ev": {"mean": 1.51, "standard_deviation": 0.38, "sites": 6}, "above_valence_edge_by_site_in_hse06_ev": [3.39, 3.08, 3.01, 3.34, 2.6, 3.59], "above_valence_edge_where_all_carriers_are_on_or_beside_the_defect_in_hse06_ev": {"mean": 3.2, "standard_deviation": 0.38, "sites": 5}, "above_valence_edge_in_r2scan_ev": {"mean": 2.46, "standard_deviation": 0.33, "sites": 6}, "notes_on_hse06": ["At 1 of the 6 sites a carrier lies mainly on the film's atoms beyond the defect's first neighbours at charge −2, in a trap that the film has anyway or that the defect made."]}], "vertical_levels": [{"from_charge": "+1", "to_charge": "0", "above_valence_edge_in_hse06_ev": {"mean": 1.96, "sites": 1}, "below_conduction_edge_in_hse06_ev": {"mean": 2.75, "sites": 1}, "above_valence_edge_by_site_in_hse06_ev": [null, null, null, null, 1.96, null], "notes_on_hse06": ["At 5 of the 6 sites there is no value, as a carrier lay away from the defect, the orbital nearest the gap wasn't the defect's, the changed state wasn't found on it, or a calculation failed. The mean leaves such sites out."]}, {"from_charge": "0", "to_charge": "+1", "above_valence_edge_in_hse06_ev": {"mean": -0.85, "sites": 1}, "below_conduction_edge_in_hse06_ev": {"mean": 5.56, "sites": 1}, "above_valence_edge_by_site_in_hse06_ev": [null, null, null, null, -0.85, null], "notes_on_hse06": ["At 5 of the 6 sites there is no value, as a carrier lay away from the defect, the orbital nearest the gap wasn't the defect's, the changed state wasn't found on it, or a calculation failed. The mean leaves such sites out.", "At 1 of the 6 sites it lies within the valence band."]}, {"from_charge": "0", "to_charge": "−1", "above_valence_edge_in_hse06_ev": {"mean": 4.7, "standard_deviation": 0.45, "sites": 6}, "below_conduction_edge_in_hse06_ev": {"mean": -0.02, "standard_deviation": 0.47, "sites": 6}, "above_valence_edge_by_site_in_hse06_ev": [4.94, 4.98, 4.58, 5.1, 3.86, 4.76], "notes_on_hse06": ["At 4 of the 6 sites it lies within the conduction band."]}, {"from_charge": "−1", "to_charge": "0", "above_valence_edge_in_hse06_ev": {"mean": 1.88, "standard_deviation": 0.23, "sites": 6}, "below_conduction_edge_in_hse06_ev": {"mean": 2.8, "standard_deviation": 0.4, "sites": 6}, "above_valence_edge_by_site_in_hse06_ev": [2.04, 1.84, 2.09, 1.75, 1.5, 2.07]}, {"from_charge": "−1", "to_charge": "−2", "above_valence_edge_in_hse06_ev": {"mean": 4.76, "standard_deviation": 0.29, "sites": 6}, "below_conduction_edge_in_hse06_ev": {"mean": -0.08, "standard_deviation": 0.35, "sites": 6}, "above_valence_edge_by_site_in_hse06_ev": [4.99, 4.89, 4.69, 4.87, 4.21, 4.93], "notes_on_hse06": ["At 4 of the 6 sites it lies within the conduction band."]}, {"from_charge": "−2", "to_charge": "−1", "above_valence_edge_in_hse06_ev": {"mean": 1.87, "standard_deviation": 0.5, "sites": 5}, "below_conduction_edge_in_hse06_ev": {"mean": 2.91, "standard_deviation": 0.61, "sites": 5}, "above_valence_edge_by_site_in_hse06_ev": [1.66, 1.6, null, 1.59, 1.74, 2.75], "notes_on_hse06": ["At 1 of the 6 sites there is no value, as a carrier lay away from the defect, the orbital nearest the gap wasn't the defect's, the changed state wasn't found on it, or a calculation failed. The mean leaves such sites out."]}], "u_by_charge_in_hse06_ev": {"−1": {"mean": -0.17, "standard_deviation": 0.42, "sites": 5}}, "states_in_hse06": [{"charge": "+1", "sites_by_where_its_carriers_lie": {"some trapped elsewhere in the film": 5, "on or beside the defect": 1}, "sites_where_it_is_the_lowest_of_the_charges_tried_somewhere_in_the_gap": 6, "sites_by_unpaired_electrons": {"1": 6}, "sites_by_element_with_most_spin": {"N": 6}, "the_guests_spin_and_bonds_are_of": "the 1 of these sites with no carrier elsewhere", "spin_on_the_added_Sn_where_the_state_has_unpaired_electrons": {"mean": 0.0, "sites": 1}, "bonds_of_the_added_Sn": {"N": {"mean_number": 4.0, "mean_length_angstrom": 2.2}, "O": {"mean_number": 1.0, "mean_length_angstrom": 1.97}}, "formation_energy_in_r2scan_ev": {"mean": 3.88, "standard_deviation": 0.98, "sites": 6}}, {"charge": "0", "sites_where_it_is_the_lowest_of_the_charges_tried_somewhere_in_the_gap": 6, "sites_by_unpaired_electrons": {"0": 6}, "bonds_of_the_added_Sn": {"N": {"mean_number": 3.3, "mean_length_angstrom": 2.06}, "O": {"mean_number": 1.0, "mean_length_angstrom": 1.95}}, "formation_energy_in_r2scan_ev": {"mean": 3.8, "standard_deviation": 0.82, "sites": 6}}, {"charge": "−1", "sites_by_where_its_carriers_lie": {"on or beside the defect": 6}, "sites_where_it_is_the_lowest_of_the_charges_tried_somewhere_in_the_gap": 1, "sites_by_unpaired_electrons": {"1": 6}, "sites_by_element_with_most_spin": {"Sn": 6}, "spin_on_the_added_Sn_where_the_state_has_unpaired_electrons": {"mean": 0.43, "standard_deviation": 0.04, "sites": 6}, "bonds_of_the_added_Sn": {"N": {"mean_number": 3.0, "mean_length_angstrom": 2.13}, "O": {"mean_number": 1.0, "mean_length_angstrom": 2.06}}, "formation_energy_in_r2scan_ev": {"mean": 6.33, "standard_deviation": 0.95, "sites": 6}}, {"charge": "−2", "sites_by_where_its_carriers_lie": {"on or beside the defect": 5, "some trapped elsewhere in the film": 1}, "sites_where_it_is_the_lowest_of_the_charges_tried_somewhere_in_the_gap": 6, "sites_by_unpaired_electrons": {"0": 6}, "the_guests_spin_and_bonds_are_of": "the 5 of these sites with no carrier elsewhere", "bonds_of_the_added_Sn": {"N": {"mean_number": 2.6, "mean_length_angstrom": 2.21}, "O": {"mean_number": 0.8, "mean_length_angstrom": 2.21}}, "formation_energy_in_r2scan_ev": {"mean": 8.71, "standard_deviation": 0.93, "sites": 6}}], "film": {"cells": 6, "atoms_in_a_cell": {"N": 44, "O": 22, "Si": 44}, "atoms_of_all_its_cells_by_number_of_bonds_in_r2scan": {"N": {"2": 3, "3": 257, "4": 4}, "O": {"2": 128, "3": 4}, "Si": {"4": 259, "5": 5}}, "density_in_r2scan_rvv10_g_per_cm3": 2.84, "static_dielectric_constant_in_r2scan": 6.31, "electronic_dielectric_constant_in_r2scan": 3.33, "gap_in_hse06_ev": 4.68, "gap_in_r2scan_ev": 3.73, "cells_found_to_trap_one_hole_stably_with_nothing_added_in_hse06": "6 of 6", "level_of_that_hole_above_valence_edge_in_hse06_ev": {"mean": 0.44, "standard_deviation": 0.3, "sites": 6}, "cells_found_to_trap_one_electron_stably_with_nothing_added_in_hse06": "6 of 6", "level_of_that_electron_above_valence_edge_in_hse06_ev": {"mean": 3.75, "standard_deviation": 0.5, "sites": 6}}, "run_times": ["a batch of r²SCAN relaxations in our DFT code, 122 runs (110 atoms): 11 to 740 s each on 16 vCPUs (AMD EPYC, Intel Xeon).", "a batch of r²SCAN single points in our DFT code, 6 runs (110 atoms): 8 to 13 s each on 16 vCPUs (AMD EPYC).", "a batch of HSE06 relaxations in our DFT code, 37 runs (110 atoms): 57 to 943 s each on 16 vCPUs (AMD EPYC).", "a batch of HSE06 single points in our DFT code, 12 runs (110 atoms): 23 to 654 s each on 16 vCPUs (AMD EPYC)."]}